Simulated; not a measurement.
{"reaction": "Hf(NH2)2(NMe2)2 → Hf(NH2)2(NMe2) + NMe2", "what": "Loss of NMe2 from diamidobis(dimethylamido)hafnium as a radical, in the gas", "ligands": {"NH2": "amido", "NMe2": "dimethylamido"}, "about": "Each species is calculated as one uncharged molecule in vacuum, in its lowest form found, whatever its form in a real solid, liquid or vapour. Molecules are chosen to fill series, and some have never been made.", "series": ["Loss of NMe2 from M(NH2)2(NMe2)2 as a radical, in the gas", "Loss of NMe2 from Hf(NMe2)2Z2 as a radical, in the gas", "Loss of NMe2 from Hf(NMe2)ₙ(NH2)₄₋ₙ as a radical, in the gas"], "method": {"program": "The DFT code, in Gaussian basis sets, with all electrons and scalar relativity (X2C).", "structures": "Shapes, conformers and spins were searched with the learned potential OrbMol-v2. The lowest few of each spin were then relaxed in PBE0-D3(BJ), which also gave the harmonic vibrations. That used x2c-TZVPPall on C and H, and the energies' basis on other atoms.", "energies": "Single points on those structures, each with a search for lower electronic states, in x2c-TZVPPall (quadruple zeta from K on) with added diffuse functions, and with no counterpoise correction. Open shells are unrestricted, and so is a singlet where that lowers it. Each species has the spin that is lowest in ωB97M-V, which is the main method. ωB97M(2) is a double hybrid. Its second-order term can fail badly for a partly filled d shell, above all in the first row.", "CCSD(T)": "On restricted Hartree–Fock orbitals, in x2c-TZVPPall, plus MP2's change on going to x2c-QZVPPall with added diffuse functions. Hf to Hg instead have cc-pwCVTZ-PP and cc-pwCVQZ-PP, with core potentials. The valence is correlated, with any shells just under it, and the rest is frozen. It isn't extrapolated to a complete basis.", "thermal_terms": "An ideal gas at 1 bar, of rigid rotors with PBE0-D3(BJ)'s unscaled harmonic vibrations. The entropy of modes under about 100 cm⁻¹ is damped by Grimme's formula. Only one conformer counts, so entropies and free energies of floppy molecules are rough. All the methods share these terms, and the spin–orbit shift.", "charges_and_bond_orders": "Intrinsic charges and spin populations come from the DFT code's own form of intrinsic atomic orbitals, and bond orders are Wiberg–Mayer indices in similar orbitals.", "spin_orbit_coupling": "Its shift is that of self-consistent two-component PBE0, in a triple-zeta basis with spin–orbit core potentials on heavy atoms. A light degenerate radical has its first-order lowering instead, and a free F, Cl or Br atom has its hydride's shift plus that lowering (an atom's from the DFT code's built-in PBE atom)."}, "check_against_measurements": "This reaction counts as unchecked, as the check had too few cases like it. On 30 measured transition metals' bond enthalpies (nearly all to F, Cl or methyl, and none of them to Zr or Hf), ωB97M-V is off by a mean of 18 kJ/mol (4.8%), and passes the marks that were set beforehand.", "check_of_the_search": "Of 139 random reactions that were searched again, with 2.5 times the effort and other random starts, 0 of 263 species and 2 of 32 saddles came out over 4 kJ/mol lower. The largest fall in a barrier was 41 kJ/mol (13%). The reaction enthalpies moved by a mean of 0.1 kJ/mol (0.04%). That leaves out 1 whose repeat hadn't ended.", "products_less_reactants": {"enthalpy_at_298_K_kJ_per_mol": {"ωB97M-V": 388.7, "PBE0-D3(BJ)": 368.6, "r²SCAN-D4": 359.6, "ωB97M(2)": 394.1, "CCSD(T)": 393.2}, "agreement": "The 5 values agree on its sign. They span 35 kJ/mol, or 9% of ωB97M-V's.", "its_parts_kJ_per_mol": {"ωB97M-V electronic energy": 398.9, "spin–orbit shift": 0.2, "PBE0-D3(BJ) zero-point energy": -12.5, "heating to 298 K": 2.1}, "PBE0-D3(BJ)_entropy_at_298_K_J_per_mol_K": 185, "ωB97M-V_Gibbs_energy_at_1_bar_kJ_per_mol": {"298 K": 333, "500 K": 296, "700 K": 259}, "D3(BJ)_dispersion's_part_of_PBE0's_value_kJ_per_mol": 16.1}, "the_broken_bond_in_PBE0-D3(BJ)": {"ligand": "NMe2", "distances_Å": {"Hf–N": 2.031}, "bond_order": 0.95, "relaxed_force_constant_N_per_m": 295, "ligand's_intrinsic_charge_e": -0.35, "ligand's_Bader_charge_e": -0.61, "electronic_energy_to_part_the_unrelaxed_fragments_kJ_per_mol": 403, "their_relaxation_afterwards_kJ_per_mol": {"the rest": -24, "the ligand": -2}}, "ceilings_on_the_rate": {"method": "A rough ceiling, as no path was searched: the equilibrium constant, times the rate at which the two products would rejoin if every collision of hard spheres 5 Å across did so, and at most kT/h. A barrier to rejoining, a change of spin or the need to line up makes the real rate lower, perhaps by powers of ten. It's the forward rate alone, in the high-pressure limit, so a small molecule at a reactor's pressure can be far slower, and a surface far faster. The rates aren't checked against measurements, and an error of 10 kJ/mol changes one 8-fold at 300 °C. The methods share their entropies, whose error can be tenfold too, and isn't in the spread.", "200 °C": {"log10_of_the_rate_per_s": {"ωB97M-V": -23.4, "PBE0-D3(BJ)": -21.2, "r²SCAN-D4": -20.2, "ωB97M(2)": -24.0, "CCSD(T)": -23.9}, "spread_across_methods_in_powers_of_ten": 3.8, "in_ωB97M-V": {"set_by": "the products' parting", "ΔH_kJ_per_mol": 387, "log10_of_the_prefactor_of_exp(−ΔH/RT)_per_s": 19.3}}, "300 °C": {"log10_of_the_rate_per_s": {"ωB97M-V": -16.0, "PBE0-D3(BJ)": -14.1, "r²SCAN-D4": -13.3, "ωB97M(2)": -16.4, "CCSD(T)": -16.4}, "spread_across_methods_in_powers_of_ten": 3.1, "in_ωB97M-V": {"set_by": "the products' parting", "ΔH_kJ_per_mol": 386, "log10_of_the_prefactor_of_exp(−ΔH/RT)_per_s": 19.2}}, "400 °C": {"log10_of_the_rate_per_s": {"ωB97M-V": -10.7, "PBE0-D3(BJ)": -9.2, "r²SCAN-D4": -8.5, "ωB97M(2)": -11.2, "CCSD(T)": -11.1}, "spread_across_methods_in_powers_of_ten": 2.7, "in_ωB97M-V": {"set_by": "the products' parting", "ΔH_kJ_per_mol": 385, "log10_of_the_prefactor_of_exp(−ΔH/RT)_per_s": 19.1}}}, "species": [{"species": "Hf(NH2)2(NMe2)2", "name": "diamidobis(dimethylamido)hafnium", "formula": "C4H16HfN4", "spin": "singlet", "starts_relaxed": {"by the learned potential": 32, "by DFT, until clearly higher": 3}, "in_PBE0-D3(BJ)": {"bonds_to_the_centre": [{"ligand": "NH2", "count": 2, "distances_Å": {"Hf–N": 2.038}, "bond_order": 1.02, "relaxed_force_constant_N_per_m": 303, "ligand's_intrinsic_charge_e": -0.37}, {"ligand": "NMe2", "count": 2, "distances_Å": {"Hf–N": 2.031}, "bond_order": 0.95, "relaxed_force_constant_N_per_m": 295, "ligand's_intrinsic_charge_e": -0.35}], "angles_degrees": {"N–Hf–N": [107, 109, 110, 112]}, "centre's_charge_e": {"intrinsic": 1.42, "Bader": 2.48}, "dipole_moment_D": 0.27, "highest_filled_level_eV": -5.97, "orbital_gap_eV": 5.61, "zero_point_energy_kJ_per_mol": 555.1, "entropy_at_298_K_J_per_mol_K": 526, "strongest_harmonic_infrared_bands_[cm⁻¹,km/mol]": [[429, 142], [597, 132], [986, 187], [2965, 335], [3001, 197]], "atoms_Å": "Hf 0.000 0.000 0.000; N 1.413 -1.173 0.885; H 1.732 -2.065 0.534; H 2.003 -0.909 1.661; N 0.431 1.973 0.318; H -0.044 2.567 0.982; H 1.092 2.544 -0.189; C -1.061 -1.012 -2.803; N -0.020 -0.462 -1.977; C 1.171 -0.147 -2.728; H -1.946 -1.239 -2.206; H -0.742 -1.943 -3.293; H -1.363 -0.316 -3.601; H 1.587 -1.034 -3.226; H 1.958 0.245 -2.072; H 0.985 0.612 -3.502; C -2.898 0.389 0.264; N -1.814 -0.400 0.800; C -2.251 -1.330 1.807; H -2.536 1.094 -0.495; H -3.398 0.984 1.041; H -3.664 -0.237 -0.217; H -2.992 -2.039 1.409; H -2.721 -0.816 2.658; H -1.404 -1.904 2.185"}}, {"species": "Hf(NH2)2(NMe2)", "name": "diamido(dimethylamido)hafnium", "formula": "C2H10HfN3", "spin": "doublet", "⟨S²⟩_in_ωB97M-V": 0.752, "starts_relaxed": {"by the learned potential": 32, "by DFT, until clearly higher": 1}, "in_PBE0-D3(BJ)": {"bonds_to_the_centre": [{"ligand": "NH2", "count": 2, "distances_Å": {"Hf–N": 2.022}, "bond_order": 1.09, "relaxed_force_constant_N_per_m": 316, "ligand's_intrinsic_charge_e": -0.36}, {"ligand": "NMe2", "count": 1, "distances_Å": {"Hf–N": 2.012}, "bond_order": 1.03, "relaxed_force_constant_N_per_m": 323, "ligand's_intrinsic_charge_e": -0.32}], "angles_degrees": {"N–Hf–N": [120]}, "centre's_charge_e": {"intrinsic": 1.03, "Bader": 1.91}, "centre's_intrinsic_spin_population": 1.04, "dipole_moment_D": 0.21, "highest_filled_level_eV": -4.02, "orbital_gap_eV": 2.98, "zero_point_energy_kJ_per_mol": 339.9, "entropy_at_298_K_J_per_mol_K": 432, "strongest_harmonic_infrared_bands_[cm⁻¹,km/mol]": [[442, 168], [617, 198], [991, 107], [1550, 112], [2978, 194]], "atoms_Å": "Hf 0.000 0.000 0.000; N -1.458 -0.294 1.370; H -1.511 0.153 2.276; H -2.259 -0.903 1.284; N 1.515 1.276 0.407; H 2.296 1.504 -0.194; H 1.624 1.805 1.262; C -1.097 -1.902 -2.126; N -0.056 -0.975 -1.759; C 0.940 -0.823 -2.789; H -1.838 -1.995 -1.325; H -0.698 -2.907 -2.319; H -1.633 -1.577 -3.028; H 1.441 -1.775 -3.015; H 1.715 -0.113 -2.483; H 0.505 -0.447 -3.725"}}, {"species": "NMe2", "name": "dimethylaminyl radical", "formula": "C2H6N", "smiles": "C[N]C", "spin": "doublet", "⟨S²⟩_in_ωB97M-V": 0.754}], "run_times": ["search over shapes, conformers and spins, with the learned potential OrbMol-v2, 3 runs (9 to 25 atoms): 11 to 215 s each on 4 vCPUs (AMD EPYC).", "PBE0-D3(BJ) relaxations and vibrations, in the DFT code (25 atoms): 585 s on 16 vCPUs (AMD EPYC).", "single points in four functionals, with PBE0's charges and bond orders, in the DFT code (25 atoms): 151 s on 16 vCPUs (AMD EPYC).", "PBE0-D3(BJ) relaxations and vibrations, in the DFT code (16 atoms): 447 s on 8 vCPUs (AMD EPYC).", "single points in four functionals, with PBE0's charges and bond orders, in the DFT code (16 atoms): 264 s on 8 vCPUs (AMD EPYC).", "PBE0-D3(BJ) relaxations and vibrations, in the DFT code (9 atoms): 16 s on 4 vCPUs (AMD EPYC).", "single points in four functionals, with PBE0's charges and bond orders, in the DFT code (9 atoms): 31 s on 4 vCPUs (AMD EPYC).", "PBE0 single points without and with spin–orbit coupling, in the DFT code (25 atoms): 19 s on 8 vCPUs (AMD EPYC).", "CCSD(T) in a triple-zeta basis, and MP2 in a quadruple-zeta one, in the DFT code (25 atoms): 31 s on one H200.", "PBE0 single points without and with spin–orbit coupling, in the DFT code, 2 runs (9 to 16 atoms): 23 to 137 s each on 4 vCPUs (AMD EPYC).", "CCSD(T) in a triple-zeta basis, and MP2 in a quadruple-zeta one, in the DFT code, in which at least one calculation stopped for want of memory (16 atoms): 179 s on 16 vCPUs (AMD EPYC).", "CCSD(T) in a triple-zeta basis, and MP2 in a quadruple-zeta one, in the DFT code (16 atoms): 849 s on 32 vCPUs (AMD EPYC).", "CCSD(T) in a triple-zeta basis, and MP2 in a quadruple-zeta one, in the DFT code (9 atoms): 28 s on 8 vCPUs (AMD EPYC).", "PBE0-D3(BJ) single points of the two unrelaxed fragments, in the DFT code (16 atoms): 18 s on 8 vCPUs (AMD EPYC)."]}